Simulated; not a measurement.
{"formula": "Ba4BiAsCl2", "space_group": "P2/m", "property": "effective masses", "method": {"name": "r²SCAN+rVV10 without spin–orbit coupling or phonons, as the bare bands' conductivity masses, averaged over each edge's carriers at 300 K", "program": "The DFT code and BoltzTraP2 26.3.1", "known_error": "Without spin–orbit coupling, masses in compounds of Tl, Pb, Bi, Po or At can be far off, and in our tests on two lead chalcogenides were about four times the measured ones or more."}, "notes": ["A carrier's mass is the harmonic mean over directions.", "The distance to the next band is the least at one k-point, among the states within 0.1 eV of the edge.", "Spin–orbit coupling on its heavy atoms can change the masses markedly.", "Values are capped at 50 mₑ. A heavier mass is only rough, and the interpolation's noise can make it far too light.", "Coordinates of k are in the reciprocal axes of the conventional cell.", "The remaining notes are on the crystal's structure and ground state.", "The ground state's two gaps alone don't show whether spin–orbit coupling has inverted the bands.", "Without spin–orbit coupling, the gap in r²SCAN+rVV10 of a compound of Pb, Bi or Po can be far wider than the real one, as it is in PbTe and Bi₂Te₃.", "With spin–orbit coupling a gap in r²SCAN+rVV10 is usually too narrow, unless the bands are inverted, so it needn't be nearer the real one than the gap without."], "structure": {"cell": {"a": 7.873, "b": 4.872, "c": 8.469, "beta": 111.07}, "sites": [["Ba", "2m", 0.2402, 0, 0.737], ["Ba", "2n", 0.2443, 0.5, 0.2607], ["Bi", "1a", 0, 0, 0], ["As", "1f", 0, 0.5, 0.5], ["Cl", "1e", 0.5, 0.5, 0], ["Cl", "1g", 0.5, 0, 0.5]], "relaxed_in": "r²SCAN+rVV10", "starting_structure": "a calculated one from the Alexandria database"}, "values": {"electron_mass_mₑ": 0.47, "electron_masses_by_direction_mₑ": {"along a": 0.43, "along b": 0.49, "normal to the ab plane": 0.5}, "electron_density_of_states_mass_mₑ": 0.84, "effective_density_of_conduction_states_at_300_K_per_cm3": 1.9e+19, "conduction_bottom_at": "zone-boundary point k = (0.5, 0.5, −0.5)", "distance_to_the_next_conduction_band_eV": 0.01, "hole_mass_mₑ": 1.0, "hole_masses_by_direction_mₑ": {"along b": 0.38, "along [101]": 2.7, "at 4° from [10−1]": "over 50"}, "hole_density_of_states_mass_mₑ": 2.4, "effective_density_of_valence_states_at_300_K_per_cm3": 9.2e+19, "valence_top_at": "Γ", "distance_to_the_next_valence_band_eV": 0.17}, "ground_state": {"method": "r²SCAN+rVV10", "program": "dft", "energy_above_hull_meV_per_atom": 62, "magnetic_order": "none"}, "notes_on_the_results": {"notes": ["The conduction band comes within 0.02 eV of its bottom at Γ too.", "Holes, whose edge lies at Γ: 0.38 mₑ along b, 2.68 along [101] and 120 at 4° from [10−1], with a harmonic mean of 1.00. Their density-of-states mass, with all bands and valleys, is 2.37 mₑ. At the edge's own wavevector, the next band lies 0.26 eV lower. Among the states within 0.1 eV of the edge, that vertical distance falls to about 0.17 eV."]}, "run_times": {"this_property": ["r²SCAN+rVV10 single point with band energies, 6 runs (8 atoms, 80 k-points): from 8 s (bands at 52 k-points) to 18 s (bands at 320 k-points) on 16 vCPUs (Intel Xeon), summing to 81 s.", "BoltzTraP2, band interpolation and Boltzmann transport (8 atoms, 5 bands, 819 irreducible k-points): 23 s on 4 vCPUs (Intel Xeon).", "Together these used 23 vCPU-minutes."]}}